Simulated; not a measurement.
{"formula": "Ta2Ni9Al", "space_group": "P4/mmm", "property": "orbital make-up of the electronic states", "method": {"name": "r²SCAN, with Löwdin's projections of the states", "program": "our DFT code", "known_error": "In our tests on 61 crystals, our DFT code and VASP agreed within 0.05 eV on a centre and 1 point on a share nine times in ten, but another choice of orbitals often changes a share by 10 to 60% of itself, and typically moves a centre by 0.1 eV, or by 0.3 for an early metal's d and 0.7 for a metal's p."}, "notes": ["Our DFT code projects the states on free atoms' orbitals, made orthogonal by Löwdin's method, and our own script averages over energy, so counts and shares are approximate.", "A shell's centre is the mean energy of the middle 80% of its filled states, over all its element's atoms, and its marks are the means around their 10% and 90% points. Its count includes its share of the bonds, so a formally empty shell has one too.", "Energies are from the Fermi level, and states are counted down to −12 eV, or −17 for Ta 5d and Al 3p. A shell may have gaps between its marks, so its centre is a mean and needn't be a level. Weight in a distant band can pull a mark far out, and the centre too.", "Densities of states are of both spins, and are converged to about 5%, except beside narrow peaks and in dips. Those at the Fermi level are averaged over about 0.1 eV, so beside a steep edge they take in its tail.", "The rest of the states lies in shells that aren't named, such as most elements' outer s, or in no orbital, as between the atoms. Most metals' empty p shells aren't projected on, so their neighbours' counts and shares take in part of that weight.", "These states are calculated without spin–orbit coupling, which would split Ta 5d."], "structure": {"cell": {"a": 3.614, "c": 10.731}, "sites": [["Ta", "2g", 0, 0, 0.3258], ["Ni", "1c", 0.5, 0.5, 0], ["Ni", "2e", 0, 0.5, 0.5], ["Ni", "2h", 0.5, 0.5, 0.3326], ["Ni", "4i", 0, 0.5, 0.1628], ["Al", "1a", 0, 0, 0]], "relaxed_in": "r²SCAN", "starting_structure": "a calculated one from the Alexandria database"}, "values": {"filled_shells": {"Ta 5d": {"electrons_per_atom": 4.1, "centre_eV": -4.23, "lower_mark_eV": -6.0, "upper_mark_eV": -1.9}, "Ni 3d": {"electrons_per_atom": 8.8, "centre_eV": -2.8, "lower_mark_eV": -4.6, "upper_mark_eV": -1.4}, "Al 3p": {"electrons_per_atom": 2.6, "centre_eV": -4.56, "lower_mark_eV": -7.6, "upper_mark_eV": -1.4}}, "states_at_the_fermi_level_per_eV_per_atom": 0.62, "mean_states_per_eV_per_atom_in_ranges_from_the_fermi_level": {"−1.5 to 0 eV": 0.67, "−0.3 to 0 eV": 0.24, "0 to 0.3 eV": 1.55, "0 to 1.5 eV": 0.83}, "shares_at_the_fermi_level_percent": {"Ni 3d": 49, "Ta 5d": 29, "Al 3p": 7, "the rest": 15}, "states_at_the_fermi_level_per_eV_per_atom_of_its_element": {"Ta 5d": 1.09, "Ni 3d": 0.4, "Al 3p": 0.48}}, "ground_state": {"method": "r²SCAN", "program": "our DFT code", "energy_above_hull_meV_per_atom": 44, "magnetic_order": "none"}, "notes_on_the_results": {"notes": ["Within 1.5 eV of the Fermi level the density of states, per eV and atom and averaged over about 0.1 eV, is highest (1.83) at +0.25 eV. It stays above half of that from +0.03 to +0.68 eV. Within 1.5 eV of the Fermi level it is lowest (0.094) at −0.55 eV."]}, "run_times": {"this_property": ["Our DFT code, r²SCAN single point with density of states (12 atoms, 400 k-points, 1,944-point k-mesh for the density of states): 31 s on 16 vCPUs (Intel Xeon)."]}}